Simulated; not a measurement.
{"formula": "SrCu2In3", "space_group": "Cmcm", "property": "electric field gradients and quadrupole couplings", "method": {"name": "r²SCAN", "program": "dft", "known_error": "In our tests on 74 crystals, 83 quadrupole couplings of various elements lay typically 10% from the measured ones, and within 25% four times in five, though small ones can be far off."}, "notes": ["The gradients are for atoms at rest. Vzz is the tensor's principal value of largest size. A coupling is the size of eQVzz/h, for the isotope's tabulated quadrupole moment Q (Stone, IAEA, INDC(NDS)-0833, 2021). A site's number counts its element's sites in the structure's order.", "Spin–orbit coupling is left out, which can move the gradients at and beside In. In our tests it moved some heavy elements' by next to nothing, and Bi's in Bi₂Se₃ by over half.", "At Sr, In1 and In2, a coarser mesh of k-points may change the gradient by up to a quarter, or by 0.04 × 10²¹ V/m² where it is small."], "caution": "Some of these results are doubtful; see the notes after them.", "structure": {"cell": {"a": 11.191, "b": 8.76, "c": 5.469}, "sites": [["Sr", "4c", 0, 0.1655, 0.25], ["Cu", "8e", 0.2943, 0, 0], ["In", "4c", 0, 0.5642, 0.25], ["In", "8g", 0.1914, 0.7825, 0.25]], "relaxed_in": "r²SCAN", "starting_structure": "a calculated one from the Alexandria database"}, "values": {"sites": {"Sr": {"Vzz_1e21_V_per_m2": 2.33, "asymmetry": 0.42, "isotope": "87Sr", "quadrupole_coupling_size_MHz": 17.2, "highest_NQR_line_MHz": 2.82}, "Cu": {"Vzz_1e21_V_per_m2": -1.45, "asymmetry": 0.41, "Vzz_axis": "at 38° to its shortest bond (to In)", "isotope": "63Cu", "quadrupole_coupling_size_MHz": 7.7, "highest_NQR_line_MHz": 3.95}, "In1": {"Vzz_1e21_V_per_m2": -5.79, "asymmetry": 0.71, "isotope": "115In", "quadrupole_coupling_size_MHz": 108, "highest_NQR_line_MHz": 17.3}, "In2": {"Vzz_1e21_V_per_m2": 9.6, "asymmetry": 0.97, "isotope": "115In", "quadrupole_coupling_size_MHz": 179, "highest_NQR_line_MHz": 27.4}}}, "ground_state": {"method": "r²SCAN", "program": "dft", "energy_above_hull_meV_per_atom": 79, "magnetic_order": "none"}, "notes_on_the_results": {"notes": ["By Löwdin's projections, Cu's d orbitals hold 9.76 electrons, and dxy + dx²−y² − (dxz + dyz)/2 − dz² is 0.00, with z along the axis of Vzz. These counts move charge from anions to cations, so they compare only between sites with like neighbours, and to about 0.03 electron. A positive imbalance makes Vzz more positive, but uneven p orbitals, which aren't counted, often outweigh it.", "Where the asymmetry is near 1, Vzz's sign and axis say little."]}, "run_times": {"this_property": ["r²SCAN single point with electric field gradients, 2 runs (12 atoms): 10 s (336 k-points) and 21 s (720 k-points) on 16 vCPUs (AMD EPYC).", "r²SCAN single point (12 atoms, 336 k-points): 14 s on 16 vCPUs (AMD EPYC).", "Together these used 12 vCPU-minutes."]}}